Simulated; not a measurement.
{"formula": "Gd(SO4)F", "space_group": "Pnma", "property": "electric field gradients and quadrupole couplings", "method": {"name": "r²SCAN", "program": "dft", "known_error": "In our tests on 74 crystals, none a known magnet or with a U, 83 quadrupole couplings lay typically 10% from the measured ones, but small ones can be far off, and in four salts with nearly degenerate d orbitals Fe's Mössbauer splittings were mostly 1.6 to 3 times too large."}, "notes": ["The gradients are for atoms at rest. Vzz is the tensor's principal value of largest size. A coupling is the size of eQVzz/h, for the isotope's tabulated quadrupole moment Q (Stone, IAEA, INDC(NDS)-0833, 2021). A site's number counts its element's sites in the structure's order.", "Spin–orbit coupling is left out, which can move the gradients at and beside Gd. In our tests it moved some heavy elements' by next to nothing, and Bi's in Bi₂Se₃ by over half.", "The gradient at Gd is less sure than the known error says: in our tests on three metals, Gd's was 0.4 to 1.6 times the measured one.", "The gradients are those of the magnetic state, whose order, uneven filling of the orbitals or slight distortion can give a site a gradient or an asymmetry that the structure's symmetry forbids. Where it makes a site's atoms differ, the largest is given. An NQR line leaves out the hyperfine field of that order, which would split it.", "The remaining notes are on the crystal's structure and ground state.", "The gap in r²SCAN is typically 20 to 30% too narrow, by our tests.", "r²SCAN can choose the wrong magnetic order, or give one to a crystal that really has none."], "caution": "The crystal's structure or ground state is in some doubt; see the notes after the results.", "structure": {"cell": {"a": 8.449, "b": 7.039, "c": 6.443}, "sites": [["Gd", "4c", 0.0532, 0.25, 0.1496], ["S", "4c", 0.4076, 0.25, 0.8127], ["O", "4c", 0.0177, 0.25, 0.5133], ["O", "4c", 0.243, 0.25, 0.8786], ["O", "8d", 0.0606, 0.5835, 0.1739], ["F", "4c", 0.2927, 0.25, 0.2986]], "relaxed_in": "r²SCAN", "starting_structure": "a calculated one from the Materials Project"}, "values": {"sites": {"Gd": {"Vzz_1e21_V_per_m2": -13.3, "asymmetry": 0.11, "isotope": "155Gd", "quadrupole_coupling_size_MHz": 409, "highest_NQR_line_MHz": 205}, "S": {"Vzz_1e21_V_per_m2": 1.85, "asymmetry": 0.73, "isotope": "33S", "quadrupole_coupling_size_MHz": 3.11, "highest_NQR_line_MHz": 1.68}, "O1": {"Vzz_1e21_V_per_m2": 13.5, "asymmetry": 0.16, "Vzz_axis": "towards a neighbouring S", "isotope": "17O", "quadrupole_coupling_size_MHz": 8.39, "highest_NQR_line_MHz": 2.5}, "O2": {"Vzz_1e21_V_per_m2": 13.5, "asymmetry": 0.16, "Vzz_axis": "towards a neighbouring S", "isotope": "17O", "quadrupole_coupling_size_MHz": 8.35, "highest_NQR_line_MHz": 2.49}, "O3": {"Vzz_1e21_V_per_m2": 13.9, "asymmetry": 0.24, "Vzz_axis": "towards a neighbouring S", "isotope": "17O", "quadrupole_coupling_size_MHz": 8.61, "highest_NQR_line_MHz": 2.55}, "F": {"Vzz_1e21_V_per_m2": 5.12, "asymmetry": 0.71}}}, "ground_state": {"method": "r²SCAN", "program": "dft", "energy_above_hull_meV_per_atom": 0, "magnetic_order": "antiferromagnetic", "kind_of_order_is_decided_in_this_method": false}, "notes_on_the_results": {"notes": ["By Löwdin's projections, O1's p orbital along the axis of Vzz holds 1.44 electrons, and the two across it 1.77 each on average; O2's p orbital along the axis of Vzz holds 1.45 electrons, and the two across it 1.78 each on average; O3's p orbital along the axis of Vzz holds 1.44 electrons, and the two across it 1.78 each on average. These counts move charge from anions to cations, so they compare only between sites with like neighbours, and to about 0.03 electron. In our tests such counts followed large changes of a gradient, but not always those of about 10%.", "The remaining notes are on the crystal's structure and ground state.", "The magnetic order is undecided, since the lowest states are too close to rank with confidence.", "The gap depends on the order: in r²SCAN and on the same k-points, another state, with a net moment of 3.5 μB per formula unit, has a gap that is 0.07 eV narrower."]}, "run_times": {"this_property": ["r²SCAN single point with electric field gradients (28 atoms, 96 k-points, spin-polarised): 41 s on 16 vCPUs (AMD EPYC).", "r²SCAN single point (28 atoms, 96 k-points, spin-polarised): 71 s on 16 vCPUs (AMD EPYC).", "Together these used 30 vCPU-minutes."]}}